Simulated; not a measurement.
{"formula": "LaNiAg2", "space_group": "Cmcm", "property": "Bader charges", "method": {"name": "r²SCAN, with Bader's analysis of the density", "program": "our DFT code", "known_error": "In our tests on over 100 crystals, our DFT code's and VASP's mean charges of an element differed by 0.01 e in the median, and by about 0.3 e at most, in perchlorates, where our DFT code's match a calculation with all the electrons."}, "notes": ["A Bader charge is not an oxidation state: in a salt it's usually smaller, and in an alloy it also counts how the atoms share the space.", "Our own script averages the atoms' charges, and gives any maximum of the density on a bond between two like atoms of a non-metal or metalloid to those atoms.", "Electrons between the atoms, as in an electride, count as an atom's unless the density has a maximum there."], "structure": {"cell": {"a": 4.286, "b": 9.708, "c": 7.695}, "sites": [["La", "4c", 0, 0.062, 0.25], ["Ni", "4c", 0, 0.7841, 0.25], ["Ag", "8f", 0, 0.3502, 0.0552]], "relaxed_in": "r²SCAN", "starting_structure": "a calculated one from the Alexandria database"}, "values": {"mean_charges_e": {"La": 1.45, "Ni": -0.39, "Ag": -0.53}, "mean_basin_volumes_Å3": {"La": 21.9, "Ni": 15.3, "Ag": 21.4}}, "ground_state": {"method": "r²SCAN", "program": "our DFT code", "energy_above_hull_meV_per_atom": 55, "magnetic_order": "none"}, "run_times": {"this_property": ["Our DFT code, r²SCAN single point with Bader charges (8 atoms, 540 k-points): 23 s on 4 vCPUs (AMD EPYC)."]}}